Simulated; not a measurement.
{"material": "amorphous P₀.₆Ta₀.₄O₂.₅ on GaN", "family": "amorphous insulators on GaN and silicon carbide", "design": {"channel": "GaN", "host": "P", "guest": "Ta", "share": 0.4, "nitrogen": 0}, "what": "one cell of amorphous P₀.₆Ta₀.₄O₂.₅", "formula": "Ta12O75P18", "method": "Quenched from the melt with the learned potential PET-MAD, which also gave the vibrations, and relaxed with its cell in r²SCAN (our DFT code). The gap with vibrations is from one snapshot, so its difference from the gap at rest is noisy. A gap is at Γ. It passes over one filled level for every 20 anions, and up to as many empty ones that are spread over fewer than ten atoms. The optical permittivity is from r²SCAN in VASP.", "check_against_measurements": {"summary": "Barriers for holes were compared with 18 photoemission values from three groups, mostly of simple oxides on GaN. A change of insulator within one group's values was 0.63 eV off, against 1.03 eV for predicting no change, but among the metal oxides alone it was hardly better than predicting no change. Barriers for electrons failed the same check (1.6 eV off, no better than no change), and oxynitrides, the interface's own dipole and the other properties are unchecked.", "properties": {"barrier for holes": {"bar": "missed, with an error in a change of 0.63 eV, where 0.5 was allowed and predicting no change gives 1.03", "least_change_taken_as_resolved": "0.65 eV"}}, "failed": {"barrier for electrons": "an error in a change of 1.63 eV, against a bar of 0.50 and 1.60 for predicting no change"}}, "caveats": ["The hybrid's gaps of these glasses can miss those of real films by about 2 eV either way. Silica's is 9.9 eV against a measured 8.9 (Afanas'ev and Stesmans, 2000), and MgO's barriers on GaN are 2.3 eV for holes and 0.1 for electrons, against a measured 1.2 and 2.8 (Supardan and colleagues, 2019)."], "caution": "Some of these results are doubtful; see the notes after them.", "quench_ps": 14.4, "partly_crystallised": false, "density_g_cm3": 4.316, "optical_permittivity_zz": 2.972, "gap_ev": {"r2scan": 3.721, "hse06": 4.897, "dielectric_dependent_pbe0": 6.526, "dielectric_dependent_pbe0_with_vibrations": 6.303}, "cations": {"P": {"anions_around": 4.0, "median_bond_angstrom": 1.536}, "Ta": {"anions_around": 6.083, "median_bond_angstrom": 2.001}}, "largest_force_left_ev_angstrom": 0.218, "structure_from_learned_potential": {"lattice_angstrom": [[11.638, 0.0, 0.0], [0.0, 11.638, 0.0], [0.0, 0.0, 11.638]], "sites_fractional": [["P", 0.0799, 0.8566, 0.4334], ["O", 0.4305, 0.1325, 0.401], ["O", 0.6934, 0.2934, 0.4684], ["P", 0.9474, 0.2884, 0.2316], ["O", 0.2297, 0.1426, 0.8045], ["O", 0.886, 0.061, 0.0724], ["O", 0.9806, 0.8384, 0.9691], ["O", 0.1851, 0.1961, 0.4489], ["O", 0.839, 0.3356, 0.6841], ["O", 0.5783, 0.4736, 0.9696], ["O", 0.5577, 0.0489, 0.9614], ["O", 0.0572, 0.9697, 0.1763], ["O", 0.1738, 0.4049, 0.4454], ["O", 0.2716, 0.7038, 0.2069], ["Ta", 0.1865, 0.8613, 0.1856], ["P", 0.7645, 0.0525, 0.1514], ["O", 0.0217, 0.2925, 0.5556], ["O", 0.8432, 0.4616, 0.495], ["P", 0.7607, 0.5607, 0.4547], ["Ta", 0.2271, 0.0189, 0.9146], ["O", 0.3736, 0.334, 0.8329], ["P", 0.6954, 0.5871, 0.2183], ["Ta", 0.7669, 0.5446, 0.9411], ["O", 0.6586, 0.2836, 0.795], ["O", 0.3103, 0.6512, 0.7378], ["O", 0.8171, 0.1385, 0.5763], ["O", 0.6121, 0.8577, 0.8289], ["Ta", 0.5394, 0.2313, 0.4728], ["O", 0.1679, 0.563, 0.5865], ["O", 0.4273, 0.3726, 0.1658], ["O", 0.4949, 0.1466, 0.1487], ["O", 0.6981, 0.1605, 0.0765], ["P", 0.7204, 0.0494, 0.6014], ["P", 0.4275, 0.6112, 0.6819], ["O", 0.2624, 0.866, 0.6626], ["O", 0.6173, 0.0903, 0.5246], ["O", 0.5263, 0.2589, 0.9766], ["O", 0.8616, 0.3245, 0.1489], ["O", 0.0006, 0.7009, 0.6338], ["Ta", 0.2819, 0.0629, 0.4003], ["P", 0.5716, 0.1544, 0.0401], ["O", 0.7077, 0.9448, 0.1225], ["P", 0.0116, 0.0734, 0.1087], ["Ta", 0.3367, 0.2278, 0.7223], ["Ta", 0.8485, 0.2969, 0.514], ["O", 0.4654, 0.9326, 0.6557], ["O", 0.8865, 0.6147, 0.8917], ["P", 0.1335, 0.4247, 0.1322], ["O", 0.6269, 0.6903, 0.2281], ["O", 0.6111, 0.4703, 0.2248], ["Ta", 0.5241, 0.9969, 0.808], ["Ta", 0.5349, 0.39, 0.8517], ["P", 0.0174, 0.8503, 0.8497], ["Ta", 0.3411, 0.2237, 0.1322], ["O", 0.4575, 0.2796, 0.5944], ["O", 0.355, 0.9179, 0.4685], ["O", 0.0833, 0.8047, 0.312], ["O", 0.765, 0.9295, 0.5741], ["O", 0.7892, 0.0995, 0.2662], ["O", 0.0584, 0.373, 0.2335], ["O", 0.734, 0.7303, 0.7017], ["O", 0.6725, 0.0502, 0.7242], ["O", 0.4662, 0.1394, 0.7593], ["O", 0.1327, 0.9781, 0.4317], ["O", 0.7651, 0.5639, 0.1085], ["O", 0.4201, 0.5563, 0.2732], ["O", 0.6564, 0.666, 0.8936], ["O", 0.5195, 0.7054, 0.7256], ["Ta", 0.1711, 0.718, 0.6641], ["O", 0.1011, 0.9555, 0.8294], ["O", 0.0365, 0.5702, 0.4035], ["O", 0.9242, 0.8639, 0.7542], ["O", 0.2847, 0.9496, 0.2657], ["O", 0.8258, 0.3818, 0.8999], ["O", 0.6397, 0.5405, 0.4805], ["O", 0.3112, 0.124, 0.0166], ["O", 0.0778, 0.5019, 0.0524], ["O", 0.2278, 0.4907, 0.2132], ["O", 0.1561, 0.7765, 0.5054], ["O", 0.9599, 0.8655, 0.4837], ["O", 0.8134, 0.6752, 0.4971], ["O", 0.2233, 0.893, 0.0348], ["O", 0.2534, 0.5943, 0.3949], ["P", 0.4892, 0.4369, 0.2602], ["P", 0.1463, 0.2962, 0.5224], ["O", 0.3681, 0.958, 0.8608], ["O", 0.4886, 0.3652, 0.3685], ["O", 0.1062, 0.7518, 0.8091], ["O", 0.6967, 0.4822, 0.7765], ["P", 0.6356, 0.7362, 0.7865], ["O", 0.7852, 0.5599, 0.3169], ["P", 0.2903, 0.5918, 0.2684], ["P", 0.1426, 0.5381, 0.4603], ["O", 0.2213, 0.3091, 0.6284], ["P", 0.7637, 0.3656, 0.7847], ["O", 0.2111, 0.3267, 0.0884], ["O", 0.4185, 0.6076, 0.5571], ["O", 0.0176, 0.1726, 0.2019], ["O", 0.2718, 0.1617, 0.2551], ["P", 0.3488, 0.9423, 0.5986], ["O", 0.9171, 0.2785, 0.36], ["O", 0.4691, 0.5036, 0.7466], ["O", 0.0891, 0.0981, 0.0091], ["Ta", 0.8695, 0.7873, 0.6092], ["O", 0.3055, 0.0704, 0.5904]]}, "structure_after_r2scan": {"lattice_angstrom": [[10.953, 0.412, 0.29], [0.412, 11.808, 0.319], [0.29, 0.319, 11.719]], "sites_fractional": [["P", 0.1024, 0.8517, 0.4324], ["O", 0.4493, 0.1204, 0.3737], ["O", 0.6813, 0.3033, 0.4947], ["P", 0.9314, 0.307, 0.2342], ["O", 0.2205, 0.1443, 0.7883], ["O", 0.8564, 0.0824, 0.1757], ["O", 0.9637, 0.8212, 0.955], ["O", 0.2044, 0.198, 0.4439], ["O", 0.8448, 0.3252, 0.6932], ["O", 0.4997, 0.4697, 0.9605], ["O", 0.5936, 0.0402, 0.9467], ["O", 0.0678, 0.9971, 0.1998], ["O", 0.1968, 0.4076, 0.4284], ["O", 0.2922, 0.7177, 0.1843], ["Ta", 0.2069, 0.8788, 0.188], ["P", 0.7099, 0.0939, 0.2068], ["O", 0.0235, 0.3041, 0.5282], ["O", 0.8316, 0.4637, 0.4983], ["P", 0.749, 0.572, 0.4576], ["Ta", 0.2018, 0.0332, 0.9098], ["O", 0.3703, 0.3365, 0.8016], ["P", 0.6917, 0.5862, 0.2107], ["Ta", 0.8336, 0.5265, 0.9505], ["O", 0.6838, 0.2707, 0.8398], ["O", 0.3091, 0.6127, 0.7753], ["O", 0.8324, 0.1321, 0.5741], ["O", 0.6176, 0.8378, 0.8497], ["Ta", 0.5538, 0.2211, 0.4412], ["O", 0.207, 0.5546, 0.5732], ["O", 0.4579, 0.3297, 0.1595], ["O", 0.4605, 0.1011, 0.1184], ["O", 0.6729, 0.1641, 0.0866], ["P", 0.735, 0.0431, 0.5978], ["P", 0.4361, 0.61, 0.7096], ["O", 0.2716, 0.8613, 0.663], ["O", 0.6276, 0.0858, 0.5221], ["O", 0.492, 0.2396, 0.9663], ["O", 0.8383, 0.3421, 0.1529], ["O", 0.0249, 0.691, 0.6332], ["Ta", 0.3007, 0.0566, 0.394], ["P", 0.5567, 0.1344, 0.0261], ["O", 0.6651, 0.9814, 0.2197], ["P", 0.9921, 0.0898, 0.1342], ["Ta", 0.342, 0.2257, 0.7036], ["Ta", 0.8451, 0.3015, 0.5256], ["O", 0.4828, 0.9204, 0.6624], ["O", 0.9287, 0.5991, 0.8601], ["P", 0.1048, 0.45, 0.1303], ["O", 0.5989, 0.6799, 0.2143], ["O", 0.6201, 0.4643, 0.205], ["Ta", 0.5321, 0.985, 0.8058], ["Ta", 0.5287, 0.3824, 0.8489], ["P", 0.0167, 0.8439, 0.8399], ["Ta", 0.3254, 0.2248, 0.1156], ["O", 0.4433, 0.2558, 0.5603], ["O", 0.3849, 0.9118, 0.4684], ["O", 0.1049, 0.8075, 0.3104], ["O", 0.7765, 0.9225, 0.5674], ["O", 0.6792, 0.1802, 0.2974], ["O", 0.0353, 0.3972, 0.2403], ["O", 0.7418, 0.7134, 0.713], ["O", 0.6892, 0.0354, 0.7234], ["O", 0.4766, 0.1326, 0.7523], ["O", 0.1437, 0.9734, 0.43], ["O", 0.7863, 0.5738, 0.1111], ["O", 0.3978, 0.5244, 0.2062], ["O", 0.6923, 0.6451, 0.9189], ["O", 0.5227, 0.6809, 0.7788], ["Ta", 0.2033, 0.706, 0.6596], ["O", 0.0882, 0.9568, 0.8295], ["O", 0.0418, 0.5782, 0.4181], ["O", 0.9259, 0.8587, 0.7405], ["O", 0.3156, 0.9525, 0.2602], ["O", 0.8816, 0.3604, 0.902], ["O", 0.6193, 0.5676, 0.4902], ["O", 0.2465, 0.1501, 0.0113], ["O", 0.0199, 0.49, 0.0416], ["O", 0.1666, 0.5539, 0.1833], ["O", 0.1906, 0.7699, 0.4979], ["O", 0.9723, 0.8535, 0.4817], ["O", 0.8138, 0.6747, 0.4963], ["O", 0.2176, 0.9099, 0.0333], ["O", 0.2678, 0.5918, 0.3661], ["P", 0.4944, 0.4185, 0.2353], ["P", 0.1593, 0.3013, 0.5061], ["O", 0.3674, 0.9737, 0.8698], ["O", 0.4859, 0.3728, 0.3577], ["O", 0.1234, 0.7553, 0.8004], ["O", 0.7154, 0.4671, 0.82], ["P", 0.651, 0.7166, 0.8151], ["O", 0.7742, 0.5654, 0.3191], ["P", 0.2808, 0.5998, 0.235], ["P", 0.1624, 0.54, 0.4555], ["O", 0.212, 0.3132, 0.6204], ["P", 0.7886, 0.3489, 0.8112], ["O", 0.214, 0.3693, 0.0985], ["O", 0.4015, 0.6726, 0.5992], ["O", 0.0229, 0.2044, 0.1876], ["O", 0.2644, 0.1633, 0.2464], ["P", 0.3649, 0.9337, 0.5964], ["O", 0.8951, 0.2763, 0.3578], ["O", 0.5006, 0.4909, 0.712], ["O", 0.0225, 0.0888, 0.0087], ["Ta", 0.8787, 0.7748, 0.6077], ["O", 0.315, 0.0611, 0.583]]}, "notes_on_the_results": {"known_limit": "Against 12 measured cases on GaN and SiC, ten of this method's conduction edges were within about 0.8 eV, as often high as low. MgO's was about 3 eV too low, and that of an oxide of Al and Ti 1.5 eV too high. So a change in the barrier for electrons between insulators was no better than predicting none. "}, "run_times": ["r²SCAN and HSE06 on the channel's crystal in our DFT code (4 atoms): 11 s on 16 vCPUs (Intel Xeon).", "melt, quench and vibrations of the glass with PET-MAD, 6 runs (105 atoms): 1,530 to 1,684 s each on 4 vCPUs (AMD EPYC).", "r²SCAN relaxation of the glass in our DFT code, 6 runs (105 atoms): 184 to 747 s each on 16 vCPUs (AMD EPYC).", "levels of the glass in our DFT code, once with HSE06 and twice with dielectric-dependent PBE0, 6 runs (105 atoms): 225 to 333 s each on 16 vCPUs (AMD EPYC).", "melt and quench of the insulator on the channel with PET-MAD, 10 runs (282 atoms): 1,010 to 1,637 s each on 16 vCPUs (AMD EPYC, Intel Xeon).", "r²SCAN relaxation of the stack in our DFT code, 10 runs (372 atoms): 543 to 917 s each on 16 vCPUs (AMD EPYC)."]}